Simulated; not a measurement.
{"formula": "FeCo", "space_group": "Fd-3m", "property": "shifts of the vibrations at Γ with pressure", "method": {"name": "harmonic modes at Γ, from force constants by displacements in r²SCAN, in cells with 2% less and more volume, with the shape and atoms relaxed, in the same magnetic order", "program": "The DFT code, with our own scripts for the modes and their slopes", "known_error": "In our only test on a metal, Sb, the slope was nearly twice the measured one, while in 14 insulators without moments, half of 62 measured slopes, all under 10 cm⁻¹ per GPa, were met within 0.4."}, "notes": ["A Grüneisen parameter is −d ln ν/d ln V, and a slope is that times the frequency over the bulk modulus, both at zero pressure and 0 K.", "In our tests on 20 non-magnetic metals in r²SCAN, 1.5 times the k-points along each axis changed the highest line's Grüneisen parameter by 3% or less in 18, and by 10 and 14% in the other two.", "In our tests, two codes' Grüneisen parameters differed by up to 0.15 for lines above 170 cm⁻¹, and mostly by up to 0.4 for those from 90 to 150, and none under 90 was compared.", "The k-points can move a metal's low modes far: in our tests a denser mesh raised one by half in one metal, and made a large imaginary one real in another.", "The remaining notes are on the crystal's structure and ground state.", "r²SCAN puts the magnetic metals Cr, Fe and Co too low in energy beside many of their compounds, so one that has been made can seem unstable, most of all where that element is among its competing phases.", "r²SCAN can give a metal moments that are too large, or that the real one lacks, and can choose the wrong order."], "caution": "Some of these results are doubtful; see the notes after them.", "structure": {"origin_choice": 2, "cell": {"a": 5.663}, "sites": [["Fe", "8a", 0.125, 0.125, 0.125], ["Co", "8b", 0.375, 0.375, 0.375]], "relaxed_in": "r²SCAN", "starting_structure": "an ordered model of a disordered alloy, made by putting other elements into a structure from the Materials Project or the Crystallography Open Database and relaxing it with the learned potential PET-OMat"}, "values": {"highest_mode_slope_cm-1_per_GPa": 2.3, "highest_mode_gruneisen_parameter": 1.72, "least_gruneisen_parameter_of_modes_from_50_cm-1": 1.72, "modes": [{"frequency_cm-1": 233, "symmetry": "T2g", "allowed_in": "Raman", "gruneisen_parameter": 1.75, "slope_cm-1_per_GPa": 2.0, "kinetic_energy_and_motion": "Co 99%"}, {"frequency_cm-1": 248, "symmetry": "T1u", "allowed_in": "infrared", "gruneisen_parameter": 1.85, "slope_cm-1_per_GPa": 2.3, "kinetic_energy_and_motion": "Fe 51%, Co 49%"}, {"frequency_cm-1": 269, "symmetry": "T2g", "allowed_in": "Raman", "gruneisen_parameter": 1.72, "slope_cm-1_per_GPa": 2.3, "kinetic_energy_and_motion": "Fe 99%"}], "bulk_modulus_GPa": 201}, "measured": ["Measured on FeCo (Pm-3m): bulk modulus 188 GPa (300 K)."], "ground_state": {"method": "r²SCAN", "program": "dft", "energy_above_hull_meV_per_atom": 120, "magnetic_order": "ferromagnetic"}, "notes_on_the_results": {"notes": ["If it's really a metal, free electrons largely hide the infrared lines.", "A separate calculation of its harmonic spectrum, by frozen waves, found no imaginary mode at its own wavevectors.", "The remaining notes are on the crystal's structure and ground state.", "The crystal lies 120 meV per atom above another structure of this formula, a measured one (COD 9004229) in space group Pm-3m."]}, "run_times": {"this_property": ["r²SCAN relaxation in a fixed cell, 3 runs (4 atoms, 17×17×17 k-mesh, spin-polarised, 1 step): 7 to 8 s each on 16 vCPUs (AMD EPYC), summing to 22 s.", "r²SCAN finite-difference Γ-point phonons with their ground state, 3 runs (4 atoms, 16×16×16 k-mesh, spin-polarised): 79 to 92 s each on 16 vCPUs (AMD EPYC), summing to 4.2 min.", "Together these used 73 vCPU-minutes."]}}